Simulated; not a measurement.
{"formula": "TeSe2O6", "space_group": "P2_1/c", "property": "Bader charges", "method": {"name": "r²SCAN, with Bader's analysis of the density", "program": "our DFT code", "known_error": "In our tests on over 100 crystals, our DFT code's and VASP's mean charges of an element differed by 0.01 e in the median, and by about 0.3 e at most, in perchlorates, where our DFT code's match a calculation with all the electrons."}, "notes": ["A Bader charge is not an oxidation state: in a salt it's usually smaller, and in an alloy it also counts how the atoms share the space.", "Our own script averages the atoms' charges, and gives any maximum of the density on a bond between two like atoms of a non-metal or metalloid to those atoms.", "The values leave out spin–orbit coupling.", "The remaining notes are on the crystal's structure and ground state.", "The gap in r²SCAN is typically 20 to 30% too narrow, by our tests.", "With spin–orbit coupling a gap in r²SCAN is usually too narrow, so it needn't be nearer the real one than the gap without."], "structure": {"cell": {"a": 4.93, "b": 8.901, "c": 7.157, "beta": 109.36}, "sites": [["Te", "2a", 0, 0, 0], ["Se", "4e", 0.3584, 0.1459, 0.6765], ["O", "4e", 0.0958, 0.0486, 0.7306], ["O", "4e", 0.2504, 0.1723, 0.1893], ["O", "4e", 0.37, 0.6478, 0.5986]], "relaxed_in": "r²SCAN", "starting_structure": "a calculated one from the Open Quantum Materials Database"}, "values": {"mean_charges_e": {"Te": 2.53, "Se": 2.11, "O": -1.12}, "mean_basin_volumes_Å3": {"Te": 14.0, "Se": 17.1, "O": 16.6}}, "ground_state": {"method": "r²SCAN", "program": "our DFT code", "energy_above_hull_meV_per_atom": 72, "magnetic_order": "none"}, "run_times": {"this_property": ["Our DFT code, r²SCAN single point with Bader charges (18 atoms, 150 k-points): 13 s on 16 vCPUs (AMD EPYC)."]}}